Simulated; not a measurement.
{"formula": "ZnNi2O4", "space_group": "I4_1/a", "property": "relaxed structure and formation energy", "method": {"name": "r²SCAN", "program": "dft", "known_error": "On oxides and halides in our tests, it missed measured formation enthalpies by 0.07 eV per atom and volumes by 1% on average. Its competing phases and elements may have used one too. Put on one zero, their energies agreed within 0.13 meV per atom in nine of ten, but about one magnetic run in fifty ended in another state."}, "notes": ["A learned potential took the relaxation's first steps, and DFT finished it. No distortion of lower symmetry was looked for, except any that an order of spins or orbitals brings, so the crystal may be unstable against one.", "The hull is built from a list of measured and predicted phases of these elements, in the same method. Most of those were relaxed by a learned potential and then loosely by DFT, which in a few left the potential's cell as it was.", "In our tests the cohesive energies of 22 transition metals missed by 0.4 eV per atom on average, and a compound carries its elements' errors in proportion.", "The formation energy is relative to hcp Zn, ferromagnetic fcc Ni and O₂ molecules.", "The relaxed crystal is itself among the listed phases, one from the Materials Project.", "r²SCAN can choose the wrong magnetic order, or give one to a crystal that really has none."], "caution": "Some of these results are doubtful; see the notes after them.", "structure": {"origin_choice": 2, "cell": {"a": 5.843, "c": 8.01}, "sites": [["Zn", "4a", 0, 0.25, 0.125], ["Ni", "8d", 0, 0, 0.5], ["O", "16f", 0.0228, 0.0231, 0.7349]], "relaxed_in": "r²SCAN", "before_relaxation": {"source": "a calculated one from the Materials Project", "space_group": "I4_1/a", "origin_choice": 2, "cell": {"a": 5.844, "c": 8.022}, "sites": [["Zn", "4a", 0, 0.25, 0.125], ["Ni", "8d", 0, 0, 0.5], ["O", "16f", 0.0218, 0.0235, 0.7353]]}}, "values": {"formation_energy_eV_per_atom": -1.277, "energy_above_hull_meV_per_atom": 0, "cohesive_energy_eV_per_atom": 4.44, "band_gap_eV": 0.07, "gap_is_direct": false, "least_direct_gap_eV": 0.47, "density_g_per_cm3": 5.99, "volume_Å3_per_atom": 9.76, "magnetic_order": "ferromagnetic", "kind_of_order_is_decided_in_this_method": true, "net_moment_μB_per_formula_unit": 2.0, "dimensions_of_bonding": 3, "is_polar": false, "nearest_neighbours_Å": {"Ni–O": 1.88, "Zn–O": 1.95}, "neighbours": {"Zn": "4 O at 1.95 Å [ZnO₄ tetrahedron]", "Ni": "6 O (2 at 1.88, 2 at 1.89 and 2 at 2.08 Å) [NiO₆ octahedron, uneven bonds, angles 81 to 99°]", "O": "3 Ni (1 at 1.88, 1 at 1.89 and 1 at 2.08 Å) and 1 Zn at 1.95 Å"}, "shortest_distances_of_other_pairs_Å": {"Ni–Ni": 2.88, "Zn–Ni": 3.34, "Zn–Zn": 3.54}, "lowest_mixture_of_other_formulas": [{"formula": "ZnNi5O8", "space_group": "F-43m", "share_of_atoms": 0.667, "formation_energy_eV_per_atom": -1.194, "structure_is_by_analogy": true}, {"formula": "Zn2Ni3O8", "space_group": "C2/m", "share_of_atoms": 0.206, "formation_energy_eV_per_atom": -1.148, "structure_is_from": "the Materials Project"}, {"formula": "ZnO", "space_group": "P6_3mc", "share_of_atoms": 0.127, "formation_energy_eV_per_atom": -1.636, "structure_is_from": "the Materials Project"}], "energy_above_that_mixture_meV_per_atom": -36}, "notes_on_the_results": {"notes": ["Another structure of this formula, one from the Materials Project in space group I4_1/amd, lies 5 meV per atom above the crystal, which counts as a tie, and has nearly the same volume.", "The gap depends on the magnetic order: on the k-points of the final runs in r²SCAN, an order with opposed spins at +5.5 meV per Ni has a gap about 0.4 eV wider than the given order's.", "The band gap is indirect, from Γ to a point near k = (0.68, 0.24, 0). Both edges of the gap belong to the majority spin. The least direct gap within one spin lies at a point near k = (0.72, 0.28, 0). Here k is in the reciprocal axes of the conventional cell.", "Without a U, the gap in r²SCAN of a compound with moments on an open d shell can be several times too narrow."]}, "run_times": {"relaxation_and_ground_state": ["r²SCAN single point, 5 runs (14 atoms): from 5 s (5×5×5 k-mesh, light settings) to 12 s (5×5×5 k-mesh, spin-polarised, light settings) on 4 vCPUs (AMD EPYC), summing to 48 s.", "r²SCAN single point, 9 runs (spin-polarised): from 7 s (14 atoms, 300 k-points) to 19 s (28 atoms, 64 k-points, light settings) on 16 vCPUs (AMD EPYC), summing to 1.8 min.", "r²SCAN relaxation, 3 runs (spin-polarised): from 17 s (14 atoms, 7×7×7 k-mesh, 8 steps) to 26 s (28 atoms, 64 k-points, 7 steps) on 16 vCPUs (AMD EPYC), summing to 66 s.", "r²SCAN single point with band energies, 3 runs (14 atoms, 300 k-points, spin-polarised): from 9 s (bands at 14 k-points) to 15 s (bands at 150 k-points) on 16 vCPUs (AMD EPYC), summing to 34 s.", "Together these used 59 vCPU-minutes."]}}